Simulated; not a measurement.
{"formula": "CuNb2O6", "space_group": "P-1", "property": "orbital make-up of the electronic states", "method": {"name": "r²SCAN+U (U = 3 eV on Cu), with Löwdin's projections of the states", "program": "our DFT code", "known_error": "In our tests on eleven compounds of Cr to Ni, VASP's U, which acts on other orbitals than our DFT code's, gave the d states 1 to 9 points more of the valence edge, in one made the lowest empty state another band's, and moved the d states' centre up by up to 0.4 eV and the anion's p down by up to 0.6 in the five where those were compared, while another choice of orbitals often changes a share by 10 to 60% of itself."}, "notes": ["Our DFT code projects the states on free atoms' orbitals, made orthogonal by Löwdin's method, and our own script averages over energy, so counts and shares are approximate.", "A shell's centre is the mean energy of the middle 80% of its filled states, over all its element's atoms, and its marks are the means around their 10% and 90% points. Its count includes its share of the bonds, so a formally empty shell has one too.", "What a shell has below the lowest energy that is counted, as in the 2s bands of N, O and F, is left out, so its count can be short.", "Energies are from the valence-band top, and states are counted down to −12 eV. A shell may have gaps between its marks, so its centre is a mean and needn't be a level. Weight in a distant band can pull a mark far out, and the centre too.", "The U lowers the filled states of the shell that it acts on and raises the empty ones, so these figures depend on its size.", "The shares of the highest filled and the lowest empty state are means over any states that are degenerate with them. Those within 0.3 eV can differ, since a flatter band nearby can outweigh that state.", "The rest of the states lies in shells that aren't named, such as most elements' outer s, or in no orbital, as between the atoms. Most metals' empty p shells aren't projected on, so their neighbours' counts and shares take in part of that weight.", "The remaining notes are on the crystal's structure and ground state.", "A non-collinear magnetic order, of which none was calculated, may be lower.", "In our tests on ten oxides and oxychlorides of divalent Cu, the gap in r²SCAN with a U missed measured ones by 0.4 eV on average, and was from 1.0 too narrow to 0.4 too wide.", "r²SCAN+U can choose the wrong magnetic order, or give one to a crystal that really has none."], "caution": "The crystal's structure or ground state is in some doubt; see the notes after the results.", "structure": {"cell": {"a": 3.842, "b": 5.153, "c": 6.546, "alpha": 66.04, "beta": 86.23, "gamma": 71.14}, "sites": [["Cu", "1a", 0, 0, 0], ["Nb", "2i", 0.1721, 0.6358, 0.642], ["O", "2i", 0.0163, 0.974, 0.7082], ["O", "2i", 0.249, 0.3057, 0.898], ["O", "2i", 0.3127, 0.3937, 0.4267]], "relaxed_in": "r²SCAN+U (U = 3 eV on Cu)", "starting_structure": "a calculated one from the Open Quantum Materials Database"}, "values": {"filled_shells": {"Cu 3d": {"electrons_per_atom": 9.2, "centre_eV": -3.11, "lower_mark_eV": -5.1, "upper_mark_eV": -1.3}, "Nb 4d": {"electrons_per_atom": 2.5, "centre_eV": -3.76, "lower_mark_eV": -5.4, "upper_mark_eV": -1.5}, "O 2p": {"electrons_per_atom": 4.9, "centre_eV": -2.58, "lower_mark_eV": -5.0, "upper_mark_eV": -0.8}}, "shares_within_0.3_eV_of_the_valence_band_top_percent": {"O 2p": 76, "Cu 3d": 17, "Nb 4d": 3, "the rest": 4}, "shares_within_0.3_eV_of_the_conduction_band_bottom_percent": {"Cu 3d": 61, "O 2p": 20, "Nb 4d": 13, "the rest": 6}, "shares_of_the_highest_filled_state_percent": {"O 2p": 79, "Cu 3d": 16, "Nb 4d": 2, "the rest": 3}, "shares_of_the_lowest_empty_state_percent": {"Cu 3d": 62, "Nb 4d": 16, "O 2p": 16, "the rest": 6}}, "ground_state": {"method": "r²SCAN+U", "program": "our DFT code", "energy_above_hull_meV_per_atom": 31, "magnetic_order": "antiferromagnetic"}, "notes_on_the_results": {"notes": ["The remaining notes are on the crystal's structure and ground state.", "The crystal lies 31 meV per atom above another structure of this formula, a measured one (COD 1006090) in space group P2_1/c.", "The electrons with a U may settle in several states, and this is the lowest that a search found in this cell."]}, "run_times": {"this_property": ["Our DFT code, r²SCAN+U single point with density of states (18 atoms, 100 k-points, 1,080-point k-mesh for the density of states, spin-polarised): 84 s on 16 vCPUs (AMD EPYC)."]}}